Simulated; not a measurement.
{"title": "BCl₃(g) → BCl₂* + Cl*, at the two atoms of the upper terrace's last dimer (bare Si and bare Si) on otherwise H-covered Si(001)-2×1 with rebonded SB steps", "sort": "dissociative adsorption", "process": "epitaxy on Si from the vapour, or its doping, pretreatment or contamination", "equation": "BCl₃(g) → BCl₂* + Cl*", "surface": "H-covered Si(001)-2×1 with rebonded SB steps: a strip of the top layer, three dimers long, that repeats every eight surface spacings. The steps cross its dimer rows, and the lower terrace's first atoms are bonded to their edges. Each dangling bond bears H, except at the reacting site. The site is the two atoms of the upper terrace's last dimer (Si and Si), which are bare. What it costs to uncover a site isn't counted. In the equation, * marks a group on the surface.", "molecules": ["boron trichloride"], "series": [{"series": "dissociative adsorption, as the reaction changes (crystal: Si; face: (001)-2×1 with rebonded SB steps; cover of the other sites: H; at the two atoms of the upper terrace's last dimer (bare Si and bare Si))", "what_changes": "the reaction", "here": "BCl₃(g) → BCl₂* + Cl*"}, {"series": "dissociative adsorption, as the site changes (reaction: BCl₃(g) → BCl₂* + Cl*; crystal: Si; face: (001)-2×1 with rebonded SB steps; cover of the other sites: H)", "what_changes": "the site", "here": "at the two atoms of the upper terrace's last dimer (bare Si and bare Si)"}], "method": {"slab": "The slab has 7 atomic layers, and was built at the bulk's r²SCAN+rVV10 lattice constants. Its lowest two layers are held, as is the underside's ending of H. The top's reconstruction and cover were chosen, and weren't tested against others. For this record DFT relaxed all but the 128 held atoms of the slab's 294 (Si₂₀₄H₉₀), in a periodic cell of 15.37 by 30.75 Å at 90° (4.73 nm²) that is 25 Å high.", "dft": "Plane-wave PAW DFT in our DFT code, with a cutoff of 510 eV (around which the plane waves fade out), the single k-point (0.25, 0.25), Gaussian smearing of 0.02 eV and a dipole correction. Each gas is one molecule in a box, at the same cutoff. Structures were converged on r²SCAN+rVV10's own forces, to 0.03 eV/Å unless a doubt says otherwise, by our optimiser, in which a learned potential only chooses the next point. Each energy is then a single point with a search for lower electronic states, magnetic ones included. The values in HSE06-D3(BJ), rev-vdW-DF2 and RPBE are such single points on r²SCAN+rVV10's structures, and not those methods' own minima or saddles. RPBE has no dispersion term, so can put a state that dispersion binds, as it does a large adsorbed molecule, far too high.", "search": "Paths were searched with the potential PET-MAD (PET-MAD-S 1.6, learned from r²SCAN without spin), with D3(BJ) added. From 2 choices of reacting atoms it relaxed 97 poses with the bonds half made, tried to climb from 3 of them to saddles, and drove the bonds from 10 other starts, and found 11 paths, repeats included. 3 of the lowest paths were then tried in DFT. The record gives one that runs downhill from the gas if there is one, and otherwise the lowest, preferring those without side reactions. Each saddle has a negative curvature in DFT, and was followed down on both sides. A lower path, or another reaction altogether, may exist. Any barrier between the gas and the path's start wasn't searched for in DFT.", "clusters": "A value “on a cluster” is the slab's in HSE06-D3(BJ), plus the named method's less HSE06-D3(BJ)'s on H12BCl3Si9, which is cut from each structure around the reacting atoms, with H on its 12 cut bonds. A gas is its own cluster. Those runs are our DFT code's, all-electron and scalar-relativistic, with the functionals in x2c-TZVPPall with added diffuse functions, and with no counterpoise correction. Whatever the cluster leaves out, such as most of a molecule's binding by dispersion, stays the hybrid's. As a test of the cut, the change from r²SCAN+rVV10 to HSE06-D3(BJ) in the reaction energy differs by 0.00 eV between cluster and slab, or 0% of that value.", "zero_point_terms": "They are harmonic, from the vibrations of 10 atoms at and around the reacting bonds, with all the others held. Each is for r²SCAN+rVV10's own states, and needn't suit a method whose value is between others."}, "known_errors": ["This sort of step missed our check against measurements. Against 3 measured activation energies of hydrides' and HCl's sticking on Si(001) and Ge(001), with zero-point terms added and the lowest of our mechanisms for each, r²SCAN+rVV10 was off by 0.33 eV on average (98% of their mean size), and too low in each. On the same structures the error was 0.26 eV (77%) in HSE06-D3(BJ), 0.21 eV (62%) in rev-vdW-DF2, 0.19 eV (57%) in RPBE. An apparent activation energy of sticking is only a rough measure of the saddle's energy from the gas.", "In 94 random steps of this kind, a second search with two to four times the tries found a path more than 0.1 eV lower, or one with no barrier, in 6, where barriers averaged 1.0 eV. Six slower ones hadn't ended, and neither search can find a mechanism that wasn't among its routes.", "On our structures, mostly of non-metals, VASP's single points repeated 133 of r²SCAN+rVV10's barriers to 0.008 eV on average (1% of their mean size), and 159 reaction energies to 0.012 eV (1%). A finer k-mesh moved such values by under 0.01 eV on average (under 1%), and by 0.17 eV at most.", "Energies are electronic ones, extrapolated to no smearing, with no zero-point, thermal or entropy terms and no spin–orbit coupling. They hold for this slab and coverage, and the slab's size wasn't varied for this case."], "doubts": ["Some of these results are doubtful; see the notes after them."], "reacting_bonds": {"site_and_mechanism": "BCl₂ goes to a surface Si atom and Cl to the other", "bonds_to_form": ["B295–Si4", "Cl296–Si3"], "bonds_to_break": ["B295–Cl296"]}, "outcome": "One saddle was found on the path.", "values": [{"quantity": "barrier", "definition": "The energy of the saddle less that of the path's start.", "eV": {"r²SCAN+rVV10": 0.02, "HSE06-D3(BJ)": -0.01, "rev-vdW-DF2": -0.03, "RPBE": -0.03, "ωB97M-V on a cluster": null}, "agreement": "The slab's 3 methods with dispersion lie on both sides of zero, and span 0.05 eV.", "zero_point_term_to_add_eV": {"r²SCAN+rVV10": -0.01}}, {"quantity": "saddle's energy from the gas", "definition": "The energy of the saddle less that of the reactants apart. It's negative where the saddle lies below the gas's level.", "eV": {"r²SCAN+rVV10": -0.3, "HSE06-D3(BJ)": -0.43, "rev-vdW-DF2": -0.32, "RPBE": 0.24, "ωB97M-V on a cluster": -0.35}, "agreement": "The slab's 3 methods with dispersion agree on the sign, and span 0.13 eV, or 43% of r²SCAN+rVV10's value. RPBE, without dispersion, has the opposite sign to r²SCAN+rVV10.", "zero_point_term_to_add_eV": {"r²SCAN+rVV10": -0.01}}, {"quantity": "reverse barrier", "definition": "The energy of the saddle less that of the path's end.", "eV": {"r²SCAN+rVV10": 2.04, "HSE06-D3(BJ)": 2.0, "rev-vdW-DF2": 1.86, "RPBE": 1.93, "ωB97M-V on a cluster": 2.14}, "agreement": "The slab's 3 methods with dispersion span 0.18 eV, or 9% of r²SCAN+rVV10's value.", "zero_point_term_to_add_eV": {"r²SCAN+rVV10": -0.04}}, {"quantity": "largest rise", "definition": "Each method's own largest rise from one state to a later one, between the reactants and the products, among the states that it calculated. In r²SCAN+rVV10 it's from the path's start to the saddle.", "eV": {"r²SCAN+rVV10": 0.02, "HSE06-D3(BJ)": 0.0, "rev-vdW-DF2": 0.0, "RPBE": 0.27, "ωB97M-V on a cluster": null}, "agreement": "The slab's 3 methods with dispersion span 0.02 eV.", "zero_point_term_to_add_eV": {"r²SCAN+rVV10": -0.01}}, {"quantity": "adsorption energy", "definition": "The energy of the path's start less that of the reactants apart. It's negative where the gas binds, before it reacts. Only places near the reacting sites were searched.", "eV": {"r²SCAN+rVV10": -0.32, "HSE06-D3(BJ)": -0.42, "rev-vdW-DF2": -0.29, "RPBE": 0.27, "ωB97M-V on a cluster": null}, "agreement": "The slab's 3 methods with dispersion agree on the sign, and span 0.13 eV, or 41% of r²SCAN+rVV10's value. RPBE, without dispersion, has the opposite sign to r²SCAN+rVV10.", "zero_point_term_to_add_eV": {"r²SCAN+rVV10": 0.0}}, {"quantity": "reaction energy", "definition": "The energy of the path's end less that of the reactants apart. It's negative where the step releases energy. The product is the minimum in which this path ends, and may not be the lowest.", "eV": {"r²SCAN+rVV10": -2.34, "HSE06-D3(BJ)": -2.42, "rev-vdW-DF2": -2.18, "RPBE": -1.69, "ωB97M-V on a cluster": -2.48}, "agreement": "The slab's 3 methods with dispersion agree on the sign, and span 0.24 eV, or 10% of r²SCAN+rVV10's value. RPBE, without dispersion, has the same sign as r²SCAN+rVV10.", "zero_point_term_to_add_eV": {"r²SCAN+rVV10": 0.03}}], "rate_constants": {"about": "log₁₀ of rates in s⁻¹ over one saddle at one site, by harmonic transition-state theory. Each takes its method's energies, and r²SCAN+rVV10's quantum vibrations of the atoms that the zero-point terms cover, with those under 50 cm⁻¹ raised to that. The spread is that of the methods with dispersion. It isn't the whole error, since tunnelling, other paths, anharmonic motion and the other atoms' entropy are left out. None is given where a barrier is too low for the theory, or from a molecule that the method binds by under 3kT. They haven't been checked against measurements, and aren't rates of growth or etching.", "tables": [{"of": "From the gas over the saddle. It's for a free site and an ideal gas at 1 Torr, and holds while adsorbed molecules mostly desorb again. None is given where they would mostly fill the site.", "rates": [{"celsius": 400, "log10_per_second": {"r²SCAN+rVV10": 3.9, "HSE06-D3(BJ)": null, "rev-vdW-DF2": 4.0, "RPBE": -0.1, "ωB97M-V on a cluster": 4.3}}, {"celsius": 600, "log10_per_second": {"r²SCAN+rVV10": 3.6, "HSE06-D3(BJ)": 4.3, "rev-vdW-DF2": 3.7, "RPBE": 0.5, "ωB97M-V on a cluster": 3.9}, "spread_in_decades": 0.7}, {"celsius": 800, "log10_per_second": {"r²SCAN+rVV10": 3.5, "HSE06-D3(BJ)": 4.1, "rev-vdW-DF2": 3.5, "RPBE": 0.9, "ωB97M-V on a cluster": 3.7}, "spread_in_decades": 0.6}, {"celsius": 1000, "log10_per_second": {"r²SCAN+rVV10": 3.4, "HSE06-D3(BJ)": 3.9, "rev-vdW-DF2": 3.5, "RPBE": 1.3, "ωB97M-V on a cluster": 3.6}, "spread_in_decades": 0.5}]}, {"of": "Backwards from the path's end over the saddle.", "rates": [{"celsius": 400, "log10_per_second": {"r²SCAN+rVV10": -1.8, "HSE06-D3(BJ)": -1.5, "rev-vdW-DF2": -0.4, "RPBE": -1.0, "ωB97M-V on a cluster": -2.5}, "spread_in_decades": 2.1}, {"celsius": 600, "log10_per_second": {"r²SCAN+rVV10": 1.7, "HSE06-D3(BJ)": 1.9, "rev-vdW-DF2": 2.7, "RPBE": 2.3, "ωB97M-V on a cluster": 1.1}, "spread_in_decades": 1.6}, {"celsius": 800, "log10_per_second": {"r²SCAN+rVV10": 3.9, "HSE06-D3(BJ)": 4.1, "rev-vdW-DF2": 4.7, "RPBE": 4.4, "ωB97M-V on a cluster": 3.4}, "spread_in_decades": 1.3}, {"celsius": 1000, "log10_per_second": {"r²SCAN+rVV10": 5.4, "HSE06-D3(BJ)": 5.6, "rev-vdW-DF2": 6.1, "RPBE": 5.8, "ωB97M-V on a cluster": 5.0}, "spread_in_decades": 1.1}]}]}, "notes": ["In the potential, 2 of the 11 paths that were found reached the product with no saddle.", "ωB97M-V on a cluster gave no energy for the path's start. A closed shell or a doublet on the cluster can't stand for the slab's spin."], "states": {"about": "All of these are r²SCAN+rVV10's, unless a key names another method. An atom's number is its place in the cell, and a bonded neighbour is any atom within about 1.3 times the sum of the covalent radii, which at a saddle can be a mere contact. Energies count from the surface before the step, with any arriving gas far away. An imaginary wavenumber is from DFT's curvature along a direction that the optimiser's model gave, so its size is a lower limit. Bader's charges are left out where their basins were doubtful, and on a slab with covalent bonds between like atoms, where their signs can mislead. Löwdin's are on another scale, and are too positive by the electrons that their orbitals miss, as their mean shows. Atoms' moments are Hirshfeld's. A slab's gap and edges are those of the whole thin slab at its k-points, surface states and underside included, so they aren't the material's own. Those points omit Γ, so they can overstate even the slab's gap, and serve only to compare states. Where a molecule has no bound empty level, its LUMO is a state of its box. The dipole is the whole cell's, and is positive where its positive end is on top.", "in_order": [{"state": "the surface before the step", "is": "a minimum", "bonded_neighbours_Å": {"Si3": "Si4 2.25, Si27 2.40, Si31 2.41", "Si4": "Si3 2.25, Si32 2.42, Si28 2.43"}, "loewdin_charges_e": {"Si3": 0.1, "Si4": -0.06, "mean of all atoms": 0.04}, "moments_muB": {"cell": 0.0, "Si4": -0.17, "Si3": 0.15}, "gap_eV": {"r²SCAN+rVV10": 0.88, "HSE06-D3(BJ)": 1.2}, "band_edges_from_the_vacuum_eV": {"r²SCAN+rVV10": {"highest_filled": -4.82, "lowest_empty": -3.94}, "HSE06-D3(BJ)": {"highest_filled": -4.94, "lowest_empty": -3.75}}, "dipole_e_Å": 0.43}, {"state": "the arriving gas", "is": "a molecule of BCl₃", "lengths_Å": {"B295–Cl296": 1.74}, "bonded_neighbours_Å": {"B295": "Cl296 1.74, Cl297 1.74, Cl298 1.74", "Cl296": "B295 1.74"}, "loewdin_charges_e": {"B295": 0.2, "Cl296": 0.01, "mean of all atoms": 0.06}, "homo_lumo_gap_eV": {"r²SCAN+rVV10": 5.6, "HSE06-D3(BJ)": 6.52}}, {"state": "the path's start", "is": "a minimum", "energy_eV": -0.32, "lengths_Å": {"B295–Si4": 3.61, "Cl296–Si3": 4.69, "B295–Cl296": 1.74}, "bonded_neighbours_Å": {"Si3": "Si4 2.27, Si27 2.41, Si31 2.42", "Si4": "Si3 2.27, Si28 2.41, Si32 2.42", "B295": "Cl296 1.74, Cl297 1.74, Cl298 1.75", "Cl296": "B295 1.74"}, "loewdin_charges_e": {"Si3": 0.03, "Si4": -0.01, "B295": 0.17, "Cl296": 0.02, "mean of all atoms": 0.04}, "moments_muB": {"cell": 0.0, "Si3": 0.34, "Si4": -0.31}, "gap_eV": {"r²SCAN+rVV10": 0.93, "HSE06-D3(BJ)": 1.25}, "dipole_e_Å": 0.46}, {"state": "the saddle", "is": "a saddle", "energy_eV": -0.3, "lengths_Å": {"B295–Si4": 3.14, "Cl296–Si3": 4.59, "B295–Cl296": 1.75}, "angles_deg": {"Cl296–B295–Si4": 96, "B295–Cl296–Si3": 85}, "imaginary_wavenumber_per_cm": 112, "bonded_neighbours_Å": {"Si3": "Si4 2.27, Si27 2.39, Si31 2.42", "Si4": "Si3 2.27, Si32 2.43, Si28 2.44", "B295": "Cl296 1.75, Cl297 1.75, Cl298 1.76", "Cl296": "B295 1.75"}, "loewdin_charges_e": {"Si3": 0.15, "Si4": -0.07, "B295": 0.14, "Cl296": 0.0, "mean of all atoms": 0.04}, "moments_muB": {"cell": 0.0, "Si3": 0.13, "Si4": -0.11}, "gap_eV": {"r²SCAN+rVV10": 0.79, "HSE06-D3(BJ)": 1.13}, "dipole_e_Å": 0.28}, {"state": "the path's end", "is": "a minimum", "energy_eV": -2.34, "lengths_Å": {"B295–Si4": 2.0, "Cl296–Si3": 2.09, "B295–Cl296": 3.57}, "bonded_neighbours_Å": {"Si3": "Cl296 2.09, Si27 2.44, Si4 2.45, Si31 2.46", "Si4": "B295 2.00, Si28 2.43, Si3 2.45, Si32 2.46", "B295": "Cl298 1.75, Cl297 1.75, Si4 2.00", "Cl296": "Si3 2.09"}, "loewdin_charges_e": {"Si3": 0.39, "Si4": 0.14, "B295": 0.0, "Cl296": -0.24, "mean of all atoms": 0.04}, "gap_eV": {"r²SCAN+rVV10": 1.41, "HSE06-D3(BJ)": 1.84}, "dipole_e_Å": 0.22}]}, "structures": {"about": "Positions in Å of the reacting groups and the atoms that hold them, with the vacuum along +z. The slab is periodic in its plane, so two bonded atoms may be printed a cell apart. The minima and saddles are r²SCAN+rVV10's.", "the path's start": "Si3 8.48 15.08 14.66; Si4 10.75 15.08 14.69; Si27 7.73 13.08 13.56; Si28 11.48 13.08 13.57; Si31 7.79 17.24 13.81; Si32 11.42 17.24 13.82; B295 12.34 15.97 17.81; Cl296 10.82 16.51 18.46; Cl297 12.78 14.29 17.86; Cl298 13.46 17.14 17.15", "the saddle": "Si3 8.61 15.08 14.48; Si4 10.85 15.09 14.88; Si27 7.73 13.05 13.57; Si28 11.48 13.13 13.58; Si31 7.79 17.25 13.80; Si32 11.41 17.20 13.82; B295 12.09 15.74 17.68; Cl296 10.63 16.39 18.39; Cl297 12.54 14.07 17.94; Cl298 13.29 16.86 17.05", "the path's end": "Si3 8.40 15.06 14.87; Si4 10.85 15.06 14.89; Si27 7.75 13.12 13.56; Si28 11.47 13.12 13.56; Si31 7.81 17.19 13.79; Si32 11.42 17.19 13.81; B295 11.25 14.94 16.85; Cl296 7.69 15.08 16.83; Cl297 11.29 13.36 17.61; Cl298 11.50 16.36 17.84"}, "notes_on_the_results": {"doubts": ["In at least one state a bare dimer is flat, with opposed spins, where the clean face's are buckled. ", "One of the potential's lowest adsorbed complexes reacted as DFT relaxed it, by this step or another, so there may be a way with no barrier, or a deeper well before the saddle."]}, "run_times": ["relaxations with the learned potential PET-MAD and D3(BJ) (294 atoms): 118 s on 8 vCPUs (AMD EPYC).", "search for the step's paths with the learned potential PET-MAD and D3(BJ) (298 atoms): 3,567 s on 16 vCPUs (AMD EPYC).", "r²SCAN+rVV10 relaxation in our DFT code, with the learned potential PET-MAD choosing the steps, 4 runs (294 to 298 atoms): 231 to 1,327 s each on 16 vCPUs (AMD EPYC).", "a run of our DFT code that needed more memory, 12 runs (294 to 298 atoms): 124 to 1,965 s each on 16 vCPUs (AMD EPYC, Intel Xeon).", "r²SCAN+rVV10 single point in our DFT code, with a search for lower electronic states, 7 runs (294 to 298 atoms): 185 to 2,062 s each on 32 vCPUs (AMD EPYC, Intel Xeon).", "r²SCAN+rVV10 relaxation of a molecule in our DFT code, with the learned potential PET-MAD choosing the steps (4 atoms): 14 s on 8 vCPUs (AMD EPYC).", "r²SCAN+rVV10 single point of a molecule in our DFT code, with a search for lower electronic states (4 atoms): 15 s on 8 vCPUs (AMD EPYC).", "r²SCAN+rVV10 search for saddles and their ends in our DFT code, with the learned potential PET-MAD choosing the steps (298 atoms): 48,696 s on 32 vCPUs (Intel Xeon).", "rev-vdW-DF2 single point of a molecule in our DFT code, with a search for lower electronic states (4 atoms): 17 s on 8 vCPUs (AMD EPYC).", "RPBE single point of a molecule in our DFT code, with a search for lower electronic states (4 atoms): 9 s on 8 vCPUs (AMD EPYC).", "HSE06-D3(BJ) single point of a molecule in our DFT code, with a search for lower electronic states (4 atoms): 21 s on 8 vCPUs (AMD EPYC).", "rev-vdW-DF2 single point in our DFT code, with a search for lower electronic states (294 atoms): 308 s on 32 vCPUs (AMD EPYC).", "RPBE single point in our DFT code, with a search for lower electronic states (294 atoms): 599 s on 16 vCPUs (Intel Xeon).", "HSE06-D3(BJ) single point in our DFT code, with a search for lower electronic states (294 atoms): 80 s on one H100.", "rev-vdW-DF2 single points on 3 structures in our DFT code, with a search for lower electronic states (298 atoms): 766 s on 32 vCPUs (AMD EPYC).", "RPBE single points on 3 structures in our DFT code, with a search for lower electronic states (298 atoms): 1,885 s on 16 vCPUs (AMD EPYC).", "HSE06-D3(BJ) single points on 3 structures in our DFT code, with a search for lower electronic states (298 atoms): 206 s on one H100.", "r²SCAN+rVV10 force constants by finite differences in our DFT code, 2 runs (294 to 298 atoms): 1,394 to 2,990 s each on 16 vCPUs (AMD EPYC).", "r²SCAN+rVV10 force constants by finite differences in our DFT code (4 atoms): 60 s on 8 vCPUs (AMD EPYC).", "r²SCAN+rVV10 force constants by finite differences in our DFT code, 2 runs (298 atoms): 16,508 to 19,535 s each on 32 vCPUs (AMD EPYC, Intel Xeon).", "single points of a molecule or a capped cluster in HSE06-D3(BJ), ωB97M-V, r²SCAN+rVV10, in a triple-zeta basis, in our DFT code, 4 runs (4 to 25 atoms): 8 to 101 s each on 8 vCPUs (AMD EPYC, AMD EPYC 9755)."]}